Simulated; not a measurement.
{"step": "MoF3* → MoF2* + F*", "face": "Mo(321)", "about": "Part of a network of reactions for the thermal atomic layer deposition of Mo on itself. The slab was cut from the crystal at rev-vdW-DF2's lattice (a = 3.149 Å), and is 8.2 Å thick, with its lowest 45% of atoms held. It has narrow (110) terraces, between close-packed steps. In rev-vdW-DF2's tests of this slab with Cl, CO and an adatom, a finer k-mesh than the energies' moved an energy of adsorption by up to 0.02 eV (0.9%), a wider cell (where the site was the same) by 0.010 eV (0.5%), and more held layers by 0.007 eV (0.4%), where the percentages are of those energies' mean size.", "method": "Plane-wave PAW DFT in our DFT code. rev-vdW-DF2 made the structures and vibrations, from starts that learned potentials proposed, and r²SCAN+rVV10, optB88-vdW and RPBE are single points on those structures. optB88-vdW is close kin to rev-vdW-DF2, so their agreement shows little, and RPBE has no dispersion, so it binds large fragments too weakly. A star marks what is adsorbed. Each fragment is alone in its cell on a clean face, where a film that grows is crowded and rough. Energies are electronic, with no zero-point energy unless they say so. The slab is Mo66, with its lowest 30 atoms held, in a cell of 1.11 nm² by 22.5 Å, with a dipole correction. Its k-mesh is 2×2 shifted for structures and 3×3 for energies, which are extrapolated from a Gaussian smearing of 0.2 eV. Each energy had a search for lower electronic states. rev-vdW-DF2's also tested for a magnet, and the other methods have spin only where it found one. Wavenumbers are with the slab held still, so by the reduced mass the stretch of a bond to one of its atoms is too low, by up to about half where that atom is much the lighter. Reactants and products are each at their lowest found, and apart, from runs that aren't among those timed here. Atoms count as bonded within 1.22 times the sum of their covalent radii plus 0.1 Å, and hollows of different stacking aren't told apart.", "search": "The learned potential PET-MAD began 18 scans and 40 guesses with the bonds half made, and refined the lowest, which it also tried at 24 other places. Another learned potential climbed from 32 copies of the lowest tops. DFT tried 3 of the lowest paths, and a lower one may exist. Moves between sites and conformers are taken to be faster than the step. One calculator jumped between all these structures, which is the likely cause of any warning on its trajectory's energy.", "known_errors": ["Against 15 barriers of small molecules on Ru, Rh, Ir and NiAl, derived from measurements (three are those of functionals that match molecular beams, one of them RPBE), the mean absolute error was 0.41 eV (46% of the mean size) in rev-vdW-DF2, 0.50 (55%) in r²SCAN+rVV10, 0.35 (39%) in optB88-vdW and 0.16 (18%) in RPBE. On average rev-vdW-DF2 put the 7 from the gas 0.56 eV (77%) too low, the 5 splittings on the surface 0.29 eV (31%) too low and the 3 recombinations 0.28 eV (22%) too high. In rev-vdW-DF2, 29 differences between them of over 0.2 eV (0.87 on average) were 58% off, and 86% had the right sign. So rev-vdW-DF2 missed our pass mark (0.2 eV and 25%, with differences under 50% off and 85% right in sign). RPBE met it. Trends between faces are barely tested. No measured case had a halogen, a precursor or a large ligand, or was on Mo or a silicide.", "In all 26 whole reactions that were checked against tabulated enthalpies (of metal halides, carbonyls and RuO₄), all four methods put the way from the gaseous precursor to the film too far uphill, by a mean 1.6 to 1.9 eV a molecule (47% to 57% of the mean size). Their spread doesn't show this error, and how it's shared among the steps is unknown.", "A random 162 steps were searched again on PET-MAD alone, about three times as hard and from another seed. In rev-vdW-DF2 its top was over 0.1 eV lower (about 14% of a typical barrier) in 24, and that much higher in 11. Only 10 of the lower ones were converged saddles that lead to the products, and those were at most 0.5 eV lower.", "As a test of the program alone, VASP made r²SCAN+rVV10 single points on the same structures for 1099 steps of smaller fragments without spin. Its barriers differed from our DFT code's by a mean 0.004 eV (0.6% of their mean size), and by at most 0.03."], "outcome": "The top is a saddle that was converged on DFT's forces, with a negative curvature along its mode. DFT relaxations from its two sides gave the structures before and after it. Those could stop at 0.05 eV/Å, so either may be a shelf and no true minimum.", "top_above_the_reactants_eV": {"rev-vdW-DF2": 0.1, "r²SCAN+rVV10": 0.13, "optB88-vdW": 0.1, "RPBE": 0.01, "range": "0.12 eV, of values near zero (0.03 eV without RPBE)"}, "reaction_energy_eV": {"rev-vdW-DF2": -0.69, "r²SCAN+rVV10": -0.73, "optB88-vdW": -0.69, "RPBE": -0.75, "range": "0.06 eV, 8% of their mean size (0.04 eV without RPBE)", "signs": "agree"}, "rates": {"about": "By transition-state theory, at kT/h over the highest in free energy of the top and the two sides, with no tunnelling, diffusion or count of equivalent paths. Where two fragments meet, a constant is per site, and is to be multiplied by both coverages. The adsorbate's atoms vibrate harmonically on a rigid slab, with imaginary modes and those under 50 cm⁻¹ raised to that, which understates the entropy of what is loosely bound.", "°C": [200, 300, 400], "forward": {"rev-vdW-DF2_zero_point_change_to_the_top_eV": -0.02, "rev-vdW-DF2_prefactor_over_the_top_at_300_°C_per_s": "1.2e+13", "log10_rate_constant_per_s": {"rev-vdW-DF2": [12.1, 12.3, 12.5], "r²SCAN+rVV10": [11.8, 12.0, 12.2], "optB88-vdW": [12.2, 12.4, 12.5], "RPBE": [13.0, 13.1, 13.1], "range": [1.2, 1.1, 0.9], "range_without_RPBE": [0.4, 0.4, 0.3]}}, "backward": {"rev-vdW-DF2_zero_point_change_to_the_top_eV": -0.01, "rev-vdW-DF2_prefactor_over_the_top_at_300_°C_per_s": "8.4e+12", "log10_rate_constant_per_s": {"rev-vdW-DF2": [4.6, 6.0, 7.1], "r²SCAN+rVV10": [3.9, 5.5, 6.6], "optB88-vdW": [4.6, 6.1, 7.1], "RPBE": [4.8, 6.3, 7.3], "range": [0.9, 0.8, 0.7], "range_without_RPBE": [0.7, 0.6, 0.5]}}}, "in_rev-vdW-DF2": {"apart": {"MoF3*": "Mo to 6 Mo; F to 1 Mo (×3)", "MoF2*": "Mo to 6 Mo; F to 1 Mo (×2)", "F*": "F to 2 Mo"}, "along_the_path": {"before": {"eV_against_the_top_on_the_structures_mesh": -0.1, "parting_Mo1–F2_Å": 2.23, "bonded": "Mo to 6 Mo; F to 1 Mo (×3)"}, "top": {"eV_against_the_top_on_the_structures_mesh": 0.0, "parting_Mo1–F2_Å": 2.86, "bonded": "Mo to 6 Mo; F to 1 Mo (×3)"}, "after": {"eV_against_the_top_on_the_structures_mesh": -0.55, "parting_Mo1–F2_Å": 3.6, "bonded": "Mo to 6 Mo; F to 2 Mo; F to 1 Mo (×2)"}}, "at_the_top": {"bonds_to_the_slab_Å": {"Mo1–Mo(s)": [2.48, 2.72, 2.73, 2.91, 2.95, 3.14], "F2–Mo(s)": [1.95], "F3–Mo(s)": [2.15], "F4–Mo(s)": [2.18]}, "own_bonds_Å": {"Mo1–F3": 2.06, "Mo1–F4": 2.01}, "bader_charge_e": -1.35, "bader_charges_e": {"Mo1": 0.71, "F2": -0.68, "F3": -0.7, "F4": -0.69}, "work_function_eV": {"clean": 4.45, "with_it": 4.81}, "d_band_centre_of_the_bonded_atoms_when_clean_eV": -0.2, "largest_move_of_a_slab_atom_Å": 0.18, "wavenumbers_cm-1": "86i 59 77 108 128 153 184 249 264 398 477 492", "structure_Å": "Mo1 0.00 0.00 0.84; F2 -0.32 -2.57 2.06; F3 -1.84 0.32 1.70; F4 1.92 -0.05 1.43; Mo(s) -0.76 0.10 -1.52; Mo(s) 1.22 -1.78 -1.44; Mo(s) 0.19 2.48 -0.67; Mo(s) 2.21 0.63 -0.62; Mo(s) -2.75 -0.72 0.05; Mo(s) -0.73 -2.54 0.15"}}, "run_times": ["a search for a fragment's poses with the learned potential PET-MAD (70 atoms): 404 s on 16 vCPUs (AMD EPYC).", "a search for a step's saddles with the learned potential PET-MAD (70 atoms): 326 s on 16 vCPUs (AMD EPYC).", "rev-vdW-DF2 search for a saddle and its ends in our DFT code, with the learned potential PET-MAD choosing the steps (70 atoms): 1,132 s on 16 vCPUs (AMD EPYC).", "rev-vdW-DF2 relaxation of a slab in our DFT code (66 atoms): 29 s on 16 vCPUs (AMD EPYC).", "rev-vdW-DF2 single point on a slab in our DFT code, with a search for lower electronic states, 3 runs (66 to 70 atoms): 15 to 375 s each on 16 vCPUs (AMD EPYC, Intel Xeon).", "r²SCAN+rVV10 single point on a slab in our DFT code, with a search for lower electronic states, 2 runs (66 to 70 atoms): 109 to 192 s each on 16 vCPUs (AMD EPYC, Intel Xeon).", "optB88-vdW single point on a slab in our DFT code, with a search for lower electronic states, 2 runs (66 to 70 atoms): 31 to 62 s each on 16 vCPUs (AMD EPYC).", "RPBE single point on a slab in our DFT code, with a search for lower electronic states, 2 runs (66 to 70 atoms): 29 to 60 s each on 16 vCPUs (AMD EPYC, Intel Xeon).", "searches for saddles and their ends with a learned potential, and not DFT (70 atoms): 8 s on one shared H100.", "rev-vdW-DF2 force constants of an adsorbate by finite differences in our DFT code (70 atoms): 704 s on 16 vCPUs (Intel Xeon)."]}